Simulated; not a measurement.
{"formula": "AgTeOF3", "space_group": "P4_2/n", "property": "spin–orbit splittings at the band edges", "method": {"name": "r²SCAN with spin–orbit coupling", "program": "dft", "known_error": "In our tests on 11 semiconductors with no atom heavier than tellurium, r²SCAN's split-off energies were typically 5% under the measured ones (in Carrier and Wei, arXiv:cond-mat/0403409), while its gaps are usually too narrow, and its spin splittings have had only one test against measurement (Sakano et al., arXiv:1205.3005)."}, "notes": ["The bands, and so the gap, were made self-consistent with spin–orbit coupling, with no atom moved.", "The crystal has an inversion, which with time reversal keeps every level twofold, so no band's spins are split.", "The remaining notes are on the crystal's structure and ground state.", "r²SCAN puts Cu's and Ag's filled d levels too high, so such a compound's gap is typically 1 to 2 eV too narrow, and can close."], "values": {"r²SCAN_gap_without_the_coupling_eV": 3.33, "r²SCAN_gap_with_the_coupling_eV": 3.25, "valence_top_at": "A", "conduction_bottom_at": "A", "valence_spin_splitting_meV": 0, "valence_spin_splitting_coefficient_α_eV_Å": 0, "conduction_spin_splitting_meV": 0, "conduction_spin_splitting_coefficient_α_eV_Å": 0}, "structure": {"origin_choice": 2, "cell": {"a": 9.898, "c": 7.254}, "sites": [["Ag", "2a", 0.25, 0.25, 0.25], ["Ag", "2b", 0.25, 0.25, 0.75], ["Ag", "4c", 0, 0, 0], ["Te", "8g", 0.0942, 0.6224, 0.0432], ["O", "8g", 0.0043, 0.0319, 0.6649], ["F", "8g", 0.0103, 0.2345, 0.3761], ["F", "8g", 0.0779, 0.2516, 0.9795], ["F", "8g", 0.1105, 0.6892, 0.3061]], "relaxed_in": "r²SCAN", "starting_structure": "a guess, made by putting other elements into another crystal's structure, and relaxing or resizing it with learned potentials"}, "ground_state": {"method": "r²SCAN", "program": "dft", "energy_above_hull_meV_per_atom": 0, "magnetic_order": "none"}, "notes_on_the_results": {"notes": ["Without the coupling, neither edge is a threefold level that lies clear of the other bands, so no split-off energy is given."]}, "run_times": {"this_property": ["r²SCAN+SOC single point with band energies (48 atoms, 16 k-points, with a search for the band edges over many further k-points): 75 s on 16 vCPUs (Intel Xeon)."]}}